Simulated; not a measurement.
{"formula": "Na2CrH2F8", "space_group": "C2/m", "property": "lattice thermal conductivity", "of": {"temperature_K": 600}, "method": {"name": "the phonons' Boltzmann equation with three-phonon, four-phonon and isotope scattering but none by spins, and wave-like tunnelling between branches, on forces from r²SCAN+U", "program": "The DFT code, phono3py 4.13 and FourPhonon 1.3, with our own scripts for the force constants", "known_error": "In our tests near 300 K, some in PBEsol, crystals that were too anharmonic for this method or had imaginary modes came out at 0.3 to 4 times the measured value."}, "notes": ["The crystal is taken as perfectly ordered, and any mixing of its elements on one kind of site, as in a solid solution, would usually lower the conductivity, and greatly if their masses differ widely.", "The forces are those of the ferromagnetic state that was calculated, at 0 K. Heat that the spins carry is left out, and so is their scattering of phonons. That scattering would lower the lattice's part, above all where the spins are disordered. In our test at 300 K, MnF₂, MnO and MnTe, and NiO and Fe₂O₃ with a U, came out at 0.7 to 1.4 times their measured conductivities, but Cr₂O₃ at 3.4 times.", "An element's sites are numbered in the order in which the structure lists them.", "Wavevectors q are in the reciprocal axes of the conventional cell.", "The remaining notes are on the crystal's structure and ground state.", "In our tests on five chlorides and bromides, the gap in r²SCAN with a U was up to 1.5 eV too narrow. We have tested no fluoride, whose gap may be several eV too narrow.", "r²SCAN+U can choose the wrong magnetic order, or give one to a crystal that really has none."], "caution": "Some of these results are doubtful; see the notes after them.", "structure": {"cell": {"a": 7.347, "b": 7.891, "c": 5.361, "beta": 115.1}, "sites": [["Na", "4g", 0, 0.2622, 0], ["Cr", "2c", 0, 0, 0.5], ["H", "4i", 0.3446, 0, 0.2768], ["F", "4i", 0.142, 0, 0.2784], ["F", "4i", 0.4577, 0, 0.2298], ["F", "8j", 0.1606, 0.1618, 0.7236]], "relaxed_in": "r²SCAN+U (U = 1 eV on Cr)", "starting_structure": "a calculated one from the Materials Project"}, "values": {"conductivity_W_per_m_K": null}, "ground_state": {"method": "r²SCAN+U", "program": "dft", "energy_above_hull_meV_per_atom": 0, "magnetic_order": "ferromagnetic", "kind_of_order_is_decided_in_this_method": false}, "notes_on_the_results": {"notes": ["The conductivity isn't settled, since in displacements as large as thermal motion's at 600 K the cubic forces are 34.1% of the harmonic ones, and we trust force constants of the lattice at rest only up to 30%. The fitted force constants give no imaginary phonon.", "Its phonons' widths are on average 23.9% of their frequencies, counting none as over 100%, where we trust this perturbation theory only up to 8%. Without four-phonon scattering, whose calculated rates are unsure once they are so high, the mean width would be 9.1%. The solution itself came to 1.10 W/(m K), as a mean over directions. That and the figures below may be far off, and count as no values. In our tests, crystals that were too anharmonic mostly came out at 0.4 to 0.9 times their measured conductivities, but CuI at 4 times. The force constants were fitted to the forces in 108 randomly displaced supercells, with Born charges found by perturbation theory with PBEsol+U, on the crystal as relaxed in that, with a U of 2.8 eV on Cr.", "By direction, the solution came to 1.56 W/(m K) along a, 0.82 along b and 1.18 along c, and its principal values are 0.82, 0.89 and 1.60. The lowest lies along b.", "The heat capacity is 3.38 MJ/(m³ K). In displacements as large as classical thermal motion's, the cubic forces are 34% of the harmonic ones. The strongest bonds set that figure, which says little of a loosely held atom. Over all the modes, most of which carry little heat, the phonons' widths are on average 23.9% of their frequencies, and would be 9.1% without four-phonon scattering. Four-phonon collisions make 34% of the scattering of those that carry the heat.", "Half of the heat is carried by phonons below 55 cm⁻¹, and nine tenths below 254, in a spectrum that reaches 3309 and whose widest gap runs from 916 to 3176. Half is carried by free paths of over 2.7 nm, in modes that hold 0.70% of the heat capacity. Half is carried by phonons that are faster than 2.5 km/s, and half by those that live longer than 0.99 ps. These medians follow whichever modes still carry the heat, so more scattering can raise them.", "By frequency, in steps of 100 cm⁻¹ from zero, the shares of the heat are 79, 9, 3, 1, 1 and 4%, with 4% above 600. By branch, counted from the lowest at each wavevector, the first 6 carry 23, 29, 24, 2, 1 and 2%, and the other 33 together 18%.", "These are the 8 modes with the largest shares of the heat on this mesh of 630 wavevectors, each with its number of equivalent wavevectors, its frequency, speed and lifetime, and their joint share: branch 3 at q = (0, 0, 1/9), ×2, 36 cm⁻¹, 4.7 km/s, 4.1 ps, 3.6%; branch 3 at q = (1/7, 0, −1/9), ×2, 40 cm⁻¹, 4.8 km/s, 2.8 ps, 2.6%; branch 2 at q = (1/7, 0, 0), ×2, 20 cm⁻¹, 2.8 km/s, 7.8 ps, 2.4%; branch 3 at q = (1/7, 0, 0), ×2, 37 cm⁻¹, 5.0 km/s, 2.2 ps, 2.2%; branch 3 at q = (1/7, 1/5, 0), ×4, 47 cm⁻¹, 4.2 km/s, 1.4 ps, 2.0%; branch 3 at q = (0, 1/5, 0), ×2, 37 cm⁻¹, 4.2 km/s, 2.1 ps, 1.9%; branch 1 at q = (1/7, 0, −1/9), ×2, 22 cm⁻¹, 2.8 km/s, 5.3 ps, 1.7%; branch 2 at q = (0, 1/5, 0), ×2, 27 cm⁻¹, 3.0 km/s, 3.5 ps, 1.7%. The modes nearest Γ also stand for the longer waves that the mesh misses, so their shares, and those of the lowest frequencies, depend on the mesh. The four-phonon rates are sampled at random, so the lifetime and share of a mode that is scattered mostly that way can be far off.", "It would be 26% higher without four-phonon scattering, the same with one isotope of each element, and the same by relaxation times. Tunnelling between modes gives 65% of it, or 0.72 W/(m K), which is left out of the shares of the heat above. Our own correction for the longest sound waves, which phono3py's mesh samples poorly, gives 5% of the conductivity. In grains of 100 nm, whose walls scatter every phonon, it is 1.08 W/(m K), or 98% as much. That includes 0.72 W/(m K) of tunnelling, which was calculated again with the walls' scattering added to the modes' widths. Of the heat in those grains, tunnelling aside, half is carried below 58 cm⁻¹ and nine tenths below 272, and the lowest three branches carry 75%. With tunnelling, the conductivity within such a grain is 1.53 W/(m K) along a, 0.81 along b and 1.15 along c. Tunnelling isn't calculated again for the mean values without four-phonon scattering and with one isotope of each element, but is held at 0.72 W/(m K).", "By the fitted force constants, the lowest optical mode at Γ is 83 cm⁻¹, with 96% of its kinetic energy on F (50% on F3 and 45% on F1); and the lowest mode of the waves that double the cell, at the zone-boundary point q = (1, 0, 0), is 65 cm⁻¹, with 67% of its kinetic energy on F (29% on F2 and 27% on F3), 20% on Cr and 12% on Na. A mode can be low because its atoms are heavy, so these shares needn't show which atom is held most loosely.", "At 600 K its phonons are strongly damped. Heat then also shifts their frequencies, which is left out, and can change the value by a third or more. The widths and the four-phonon share may be too high, and the conductivity too low, since the crystal has stiff bonds, with phonons up to 3309 cm⁻¹, and where such bonds swing, as in a molecular ion, this method can overstate four-phonon scattering. Hydrogen's zero-point motion is large, and its effect on the force constants is left out. In our test, r²SCAN gave LiH 1.5 times its measured conductivity, and NaH 3 times a pressed pellet's.", "A separate calculation of its harmonic spectrum, by frozen waves, found no imaginary mode at its own wavevectors.", "The remaining notes are on the crystal's structure and ground state.", "The magnetic order is undecided, since the lowest states are too close to rank with confidence.", "The gap depends on the order: in r²SCAN+U and on the same k-points, another state, with opposed spins and no net moment, has a gap that is 0.07 eV wider."]}, "run_times": {"this_property": ["Drawing of randomly displaced supercells: 3 s on 4 vCPUs (Intel Xeon).", "r²SCAN+U single point, 112 runs (spin-polarised): from 11 s (39 atoms, 12 k-points) to 88 s (65 atoms, 36 k-points) on 16 vCPUs (AMD EPYC), summing to 46 min.", "PBEsol+U single point, 4 runs (13 atoms, spin-polarised): from 7 s to 10 s (both of those: 75 k-points) on 4 vCPUs (AMD EPYC), summing to 32 s.", "PBEsol+U single point (13 atoms, 288 k-points, spin-polarised): 10 s on 16 vCPUs (AMD EPYC).", "PBEsol+U search for the lowest filling of the orbitals, 2 runs (13 atoms, 18 k-points, spin-polarised, light settings): 4 to 37 s each on 4 vCPUs (AMD EPYC).", "PBEsol+U relaxation (13 atoms, 75 k-points, spin-polarised, 7 steps): 11 s on 16 vCPUs (AMD EPYC).", "PBEsol+U single point with band energies, 2 runs (13 atoms, 288 k-points, spin-polarised): 13 s (bands at 125 k-points) and 14 s (bands at 44 k-points) on 16 vCPUs (AMD EPYC).", "PBEsol+U DFPT permittivity and Born charges with their ground state (13 atoms, 160 k-points, further k-points of its own for the field's response, spin-polarised): 30 s on 16 vCPUs (AMD EPYC).", "phono3py and FourPhonon, phonon Boltzmann transport with three-phonon scattering and randomly sampled four-phonon processes, after a fit of force constants to given forces (13 atoms, 630 three-phonon q-points): 4.1 min on 16 vCPUs (AMD EPYC).", "Together these used 14 vCPU-hours."]}}